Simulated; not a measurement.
{"formula": "LaPO4", "space_group": "P2_1/c", "property": "the electronic and static permittivities, Born charges and optical vibrations at Γ", "method": {"name": "the dielectric response, starting from the crystal as relaxed in r²SCANh", "program": "our DFT code", "run_in": "r²SCANh", "as_run": ["Our DFT code calculated the response to a field and the vibrations at Γ by perturbation theory in r²SCANh, for the relaxed crystal. The force constants come from a coarser k-mesh than usual, and are corrected by the change that r²SCAN shows between the two."], "by_quantity": ["birefringence: r²SCANh, of the electrons alone, at long wavelengths; in size", "refractive index: r²SCANh, of the electrons alone, at long wavelengths"], "in_general": "Perturbation theory gives the electronic permittivity and, except in most magnets, the Born charges. Where it can't take the ground state's functional, another stands in. Harmonic vibrations give the ions' part. Against measurements, r²SCAN's electronic permittivity was typically 5% off (HSE06's 2%), at worst 31% high or 66% low, and the top frequency 3%. Across 120 crystals, r²SCAN's static permittivity was typically 4% off below 20, and 21% above. Our DFT code gives the electrons' response and force constants. A repeat uses VASP. Our own scripts take slopes where runs give only forces or Berry phases, impose symmetry and sum rules, find the modes, and apply Gonze and Lee's formulas."}, "notes": ["Our DFT code calculated the response to a field and the vibrations at Γ by perturbation theory in r²SCANh, for the relaxed crystal. The force constants come from a coarser k-mesh than usual, and are corrected by the change that r²SCAN shows between the two."], "values": {"electronic_permittivity": 3.21, "static_permittivity": 11.6, "refractive_index": 1.791, "birefringence": 0.057, "lowest_optical_vibration_at_Γ_in_cm⁻¹": 88, "highest_vibration_at_Γ_without_the_longitudinal_shift_in_cm⁻¹": 1103, "highest_vibration_at_Γ_with_the_longitudinal_shift_in_cm⁻¹": 1182}, "structure": {"cell": {"a": 6.502, "b": 7.085, "c": 8.285, "beta": 126.44}, "sites": [["La", "4e", 0.1821, 0.1599, 0.2827], ["P", "4e", 0.3075, 0.6637, 0.1953], ["O", "4e", 0.1171, 0.6697, 0.6195], ["O", "4e", 0.1957, 0.5078, 0.2505], ["O", "4e", 0.3287, 0.6074, 0.0266], ["O", "4e", 0.4194, 0.2149, 0.1294]], "relaxed_in": "r²SCANh", "starting_structure": "a measured one from the Crystallography Open Database"}, "notes_on_the_results": {"notes": ["Electronic permittivity ε∞, with the ions held: 3.14 along b, and from 3.15 to 3.34 in the plane of a and c, with a mean of 3.21. Well below the gap and above the vibrations, the mean gives a refractive index of 1.791, and the birefringence is 0.057.", "Born charges in e, as means over directions: La +4.22, P +3.62 (principal values +3.32, +3.40 and +4.13), O1 −1.97 (principal values −2.59, −1.78 and −1.55), O2 −1.97 (principal values −2.89, −1.94 and −1.07), O3 −1.96 (principal values −2.74, −1.87 and −1.26), O4 −1.94 (principal values −2.79, −1.98 and −1.04).", "Static permittivity, with the ions free and the cell held: 10.8 along b, and from 11.3 to 12.6 in the plane of a and c, with a mean of 11.6. Of the 8.38 that the ions add to the mean, 1.85 comes from the vibration at 200 cm⁻¹ (kinetic energy 47% O and 45% La), 1.10 from that at 150 cm⁻¹ (73% O and 17% La) and 1.06 from that at 174 cm⁻¹ (72% O and 20% La). The lowest vibration that adds 0.1 or more is at 91 cm⁻¹ (81% La and 15% O), and adds 0.17. The polar vibrations' mean frequency, weighted by what each adds and taken over inverse squares, is 179 cm⁻¹.", "Optical vibrations at Γ, without the longitudinal shift, run from 88 to 1103 cm⁻¹, and number 69. The lowest one's kinetic energy is 80% La and 15% O, and the highest one's 58% O and 42% P. With the field that a long polar wave brings, the highest frequency in any direction is 1182 cm⁻¹."]}, "run_times": {"this_calculation": ["Our DFT code, r²SCANh DFPT Γ-point phonons with their ground state (24 atoms, 12 k-points): 25 min on 16 vCPUs (AMD EPYC).", "Our DFT code, r²SCAN DFPT Γ-point phonons with their ground state, 2 runs (24 atoms): 4.1 min (36 k-points) and 5.6 min (12 k-points) on 16 vCPUs.", "Our DFT code, r²SCANh single point (24 atoms, 8 k-points): 28 s on 16 vCPUs (Intel Xeon).", "Our DFT code, r²SCANh DFPT permittivity and Born charges with their ground state (24 atoms, 8 k-points): 3.1 min on 16 vCPUs (AMD EPYC).", "Together these used 10 vCPU-hours."]}}